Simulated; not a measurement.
{"formula": "NaLiReCl6", "space_group": "P-31c", "property": "altermagnetism and spin splitting", "method": {"name": "r²SCAN", "program": "dft", "known_error": "Its classing of a given order agreed with a second analysis for all 137 antiferromagnets in our tests, so it is as sure as the calculated order and structure."}, "notes": ["These values belong to the calculated collinear order, which may well not be the real one, and another order would have others.", "The values leave out spin–orbit coupling.", "The remaining notes are on the crystal's structure and ground state.", "With spin–orbit coupling a gap in r²SCAN is usually too narrow, so it needn't be nearer the real one than the gap without.", "The magnetic orders were compared without spin–orbit coupling, which is strong on Re, and can change which is lowest.", "r²SCAN can choose the wrong magnetic order, or give one to a crystal that really has none."], "caution": "The crystal's structure or ground state is in some doubt; see the notes after the results.", "structure": {"cell": {"a": 6.351, "c": 12.081}, "sites": [["Na", "2b", 0, 0, 0], ["Li", "2c", "1/3", "2/3", 0.25], ["Re", "2d", "2/3", "1/3", 0.25], ["Cl", "12i", 0.0211, 0.3698, 0.6371]], "relaxed_in": "r²SCAN", "starting_structure": "a calculated one from the Alexandria database"}, "values": {"is_altermagnet": false, "largest_spin_moment_within_a_sphere_μB": 1.83}, "ground_state": {"method": "r²SCAN", "program": "dft", "energy_above_hull_meV_per_atom": 0, "magnetic_order": "antiferromagnetic"}, "notes_on_the_results": {"notes": ["In the calculated order, spins are opposed in 2/3 of the Re–Re pairs at 6.35 Å and in 2/3 at 7.07 Å. The real crystal's pattern can be another.", "It isn't an altermagnet, since a translation takes one spin's atoms to the other's, which makes the two spins' bands the same at every k-point. None of the orders that were searched is one.", "The remaining notes are on the crystal's structure and ground state.", "The ground state's band edges weren't searched for again with spin–orbit coupling, so its gap with that may be too wide.", "Without a U, the gap in r²SCAN of a compound with moments on an open d shell can be several times too narrow."]}}